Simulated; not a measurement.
{"formula": "AgGaSe2", "space_group": "I-42d", "property": "surface energy and band edges", "of": {"face": "(1 0 1)", "terminations": ["Se, with Ga at 0.49 Å beneath it as cut", "Ag, with Se at 0.66 Å beneath it as cut"]}, "method": {"name": "r²SCAN+rVV10 on a slab, with HSE06 for the band edges that are marked so", "program": "dft", "known_error": "In our tests on ten faces, ionisation energies were on average 0.4 eV off in HSE06 and 0.8 in r²SCAN, and up to 1.1 and 1.7 too low (MgO), and seven faces' affinities 0.3 and 0.4 eV off on average, and up to 0.9 and 1.2; the surface energy is untested."}, "notes": ["The cut breaks 8.0 Ag–Se (2.63 Å) and 2.7 Ga–Se (2.41 Å) bonds per nm², for the two new faces together.", "The slab's two sides differ, so its energy and stress are their means, and any pair of numbers is in the order of the terminations.", "The slab is bare and stoichiometric. A learned potential (PET-OMat) chose its cut and starting positions, from which r²SCAN+rVV10 relaxed it, with its middle held. A reconstruction may have been missed.", "The remaining notes are on the crystal's structure and ground state.", "r²SCAN+rVV10 puts Cu's and Ag's filled d levels too high, so such a compound's gap is typically 0.6 to 1.1 eV too narrow, and can close."], "caution": "Some of these results are doubtful; see the notes after them.", "structure": {"cell": {"a": 5.989, "c": 10.916}, "sites": [["Ag", "4a", 0, 0, 0], ["Ga", "4b", 0, 0, 0.5], ["Se", "8d", 0.2813, 0.25, 0.125]], "relaxed_in": "r²SCAN+rVV10", "starting_structure": "a calculated one from the Open Quantum Materials Database", "slab": {"atoms": 32, "thickness_A": 21.0, "surface_cell": {"a": 5.99, "b": 6.91, "gamma": 64.3}}}, "values": {"mean_surface_energy_J_per_m2": 0.49, "ionisation_energy_eV": [5.71, 5.45], "electron_affinity_eV": [4.87, 4.61], "ionisation_energy_hse06_eV": [6.06, 5.77], "electron_affinity_hse06_eV": [4.62, 4.33], "mean_tensile_surface_stress_averaged_over_directions_N_per_m": 0.1, "outer_atoms_move_out_from_slab_middle_A": [{"Se": -0.11}, {"Ag": -0.9}]}, "ground_state": {"method": "r²SCAN+rVV10", "program": "dft", "energy_above_hull_meV_per_atom": 0, "magnetic_order": "none"}, "notes_on_the_results": {"notes": ["Relaxing forms new Ag–Ag bonds of 2.86 Å.", "It moves Ag atoms by up to 1.1 Å, so the values are of a face that has rearranged, and may no longer end as it was cut.", "The remaining notes are on the crystal's structure and ground state.", "The crystal's relaxation began in space group Cc with 8 atoms in the primitive cell, and ended within 0.03 Å of the higher symmetry of space group I-42d.", "An estimate puts this formula's other structure higher. It rests on a stored DFT result in the DFT code's r²SCAN+rVV10."]}, "run_times": {"this_property": ["The learned potential PET-OMat, first guess at the structure, which DFT may not use (8 atoms): 11 s on 4 vCPUs (AMD EPYC).", "The learned potential PET-OMat, screening and relaxations of candidate slabs, 3 runs (at most 128 atoms): from 69 s (1 face) to 9.5 min (13 faces) on 16 vCPUs (AMD EPYC), summing to 13 min.", "r²SCAN+rVV10 relaxation in a fixed cell, 6 runs (cell with vacuum): from 34 s (24 atoms, 16 k-points, 5 steps) to 1.9 min (72 atoms, 8 k-points, 5 steps) on 16 vCPUs (AMD EPYC), summing to 7.2 min.", "r²SCAN+rVV10 single point, 11 runs: from 10 s (24 atoms, 9 k-points, cell with vacuum) to 97 s (72 atoms, 10 k-points, cell with vacuum) on 16 vCPUs (AMD EPYC), summing to 6.8 min.", "r²SCAN+rVV10 single point, 2 runs (8 atoms): 16 s (200 k-points) and 31 s (175 k-points) on 4 vCPUs (AMD EPYC).", "r²SCAN+rVV10 single point with band energies, 3 runs (cell with vacuum): from 73 s (32 atoms, 25 k-points, bands at 29 k-points) to 4.3 min (72 atoms, 10 k-points, bands at 22 k-points) on 16 vCPUs (AMD EPYC), summing to 7.1 min.", "r²SCAN+rVV10 single point with band energies, 2 runs (8 atoms, bands at 1 k-point): 13 s (75 k-points) and 19 s (5×5×5 k-mesh) on 4 vCPUs (AMD EPYC).", "HSE06 single point with band energies (8 atoms, 75 k-points, bands at 3 k-points): 36 s on 16 vCPUs (AMD EPYC).", "HSE06 single point, 3 runs (cell with vacuum): from 81 s (24 atoms, 9 k-points) to 2.8 min (48 atoms, 3 k-points) on 16 vCPUs (AMD EPYC), summing to 5.6 min.", "Together these used 11 vCPU-hours.", "These runs were for 3 cuts of its faces together."]}}